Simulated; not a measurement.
{"title": "Mg(C₅H₅)₂(g) + NH₂* → NH(MgC₅H₅)* + C₅H₆(g), at a surface Ga atom on In₀.₂₅Ga₀.₇₅N(10-10)", "sort": "exchange with a surface group", "process": "epitaxy on In₀.₂₅Ga₀.₇₅N from the vapour, or its doping, pretreatment or contamination", "equation": "Mg(C₅H₅)₂(g) + NH₂* → NH(MgC₅H₅)* + C₅H₆(g)", "surface": "In₀.₂₅Ga₀.₇₅N(10-10): the unreconstructed m-plane. It is clean but for the reacting site. The site is two bonded surface atoms (Ga and N), of which the first bears NH₂ and the second H. The step takes place at the first of those two atoms. In the equation, * marks a group on the surface.", "molecules": ["magnesocene"], "series": [{"series": "exchange with a surface group, as the reaction changes (crystal: In₀.₂₅Ga₀.₇₅N; face: (10-10); cover of the other sites: none; other atom's group: H; at a surface Ga atom)", "what_changes": "the reaction", "here": "Mg(C₅H₅)₂(g) + NH₂* → NH(MgC₅H₅)* + C₅H₆(g)"}, {"series": "exchange with a surface group, as the crystal changes (reaction: Mg(C₅H₅)₂(g) + NH₂* → NH(MgC₅H₅)* + C₅H₆(g); face: (10-10); cover of the other sites: none; other atom's group: H)", "what_changes": "the crystal", "here": "In₀.₂₅Ga₀.₇₅N, at a surface Ga atom"}], "method": {"slab": "The slab has 6 atomic layers, and was built at the weighted mean of the r²SCAN+rVV10 lattice constants of GaN and InN. Its atoms are in one fixed random arrangement, apart from the site's, and other arrangements would give other values. Its lowest two layers are held, as is the underside's ending of H. The top's reconstruction and cover were chosen, and weren't tested against others. For this record DFT relaxed all but the 48 held atoms of the slab's 116 (Ga₃₇In₁₁N₄₉H₁₉), in a periodic cell of 13.07 by 10.61 Å at 90° (1.39 nm²) that is 27.5 Å high.", "dft": "Plane-wave PAW DFT in our DFT code, with a cutoff of 510 eV (around which the plane waves fade out), a 2×2 mesh of k-points shifted from Γ by 0.5 and 0.5 of a step, Gaussian smearing of 0.02 eV and a dipole correction. Each gas is one molecule in a box, at the same cutoff. Structures were converged on r²SCAN+rVV10's own forces, to 0.03 eV/Å unless a doubt says otherwise, by our optimiser, in which a learned potential only chooses the next point. Each energy is then a single point with a search for lower electronic states, magnetic ones included. The values in HSE06-D3(BJ), rev-vdW-DF2, RPBE and ωB97M-V are such single points on r²SCAN+rVV10's structures, and not those methods' own minima or saddles. RPBE has no dispersion term, so can put a state that dispersion binds, as it does a large adsorbed molecule, far too high.", "search": "Paths were searched with the potential PET-MAD (PET-MAD-S 1.6, learned from r²SCAN without spin), with D3(BJ) added. From 2 choices of reacting atoms it relaxed 112 poses with the bonds half made, tried to climb from 16 of them to saddles, and drove the bonds from 10 other starts, and found 14 paths, repeats included. 3 of the lowest paths were then tried in DFT. The record gives one that runs downhill from the gas if there is one, and otherwise the lowest, preferring those without side reactions. Each saddle has a negative curvature in DFT, and was followed down on both sides. A lower path, or another reaction altogether, may exist. Any barrier between the gas and the path's start wasn't searched for in DFT.", "zero_point_terms": "They are harmonic, from the vibrations of 15 atoms at and around the reacting bonds, with all the others held. Each is for r²SCAN+rVV10's own states, and needn't suit a method whose value is between others. None is given for a value whose free molecule isn't wholly among those atoms.", "warnings": "The optimiser's points go through the program's interface for dynamics, which can warn of a trajectory's energy whenever the search jumps to an unrelated structure. A real change of electronic state at a given structure shows against its single point, and is then listed as a doubt."}, "known_errors": ["This sort of step hasn't been checked against measurements. Where 17 of our saddles' energies from the gas were set against experiments, mostly for small molecules on silicon and metals, r²SCAN+rVV10 was off by 0.38 eV on average (70% of their mean size), and too low in 16. On the same structures the error was 0.30 eV (55%) in rev-vdW-DF2, 0.28 eV (51%) in RPBE.", "In 94 random steps of this kind, a second search with two to four times the tries found a path more than 0.1 eV lower, or one with no barrier, in 6, where barriers averaged 1.0 eV. Six slower ones hadn't ended, and neither search can find a mechanism that wasn't among its routes.", "On our structures, mostly of non-metals, VASP's single points repeated 133 of r²SCAN+rVV10's barriers to 0.008 eV on average (1% of their mean size), and 159 reaction energies to 0.012 eV (1%). A finer k-mesh moved such values by under 0.01 eV on average (under 1%), and by 0.17 eV at most.", "Energies are electronic ones, extrapolated to no smearing, with no zero-point, thermal or entropy terms and no spin–orbit coupling. They hold for this slab and coverage, and the slab's size wasn't varied for this case."], "doubts": ["Some of these results are doubtful; see the notes after them."], "reacting_bonds": {"site_and_mechanism": "the two bonds swap partners", "bonds_to_form": ["Mg117–N114", "C118–H116"], "bonds_to_break": ["Mg117–C118", "N114–H116"], "bonds_free_to_break_or_stay": ["Mg117–C119", "Mg117–C120", "Mg117–C121", "Mg117–C122"]}, "outcome": "One saddle was found on the path. The path's largest rise is from the path's start to the products apart.", "values": [{"quantity": "barrier, for a later part of the step", "definition": "The energy of the saddle less that of the path's start.", "eV": {"r²SCAN+rVV10": 1.78, "HSE06-D3(BJ)": 1.85, "rev-vdW-DF2": 1.61, "RPBE": 1.5, "ωB97M-V": 1.84}, "agreement": "The slab's 4 methods with dispersion span 0.24 eV, or 13% of r²SCAN+rVV10's value.", "zero_point_term_to_add_eV": {"r²SCAN+rVV10": -0.11}}, {"quantity": "saddle's energy from the gas, for a later part of the step", "definition": "The energy of the saddle less that of the reactants apart. It's negative where the saddle lies below the gas's level.", "eV": {"r²SCAN+rVV10": -0.96, "HSE06-D3(BJ)": -1.15, "rev-vdW-DF2": -0.85, "RPBE": 0.74, "ωB97M-V": -1.01}, "agreement": "The slab's 4 methods with dispersion agree on the sign, and span 0.30 eV, or 31% of r²SCAN+rVV10's value. RPBE, without dispersion, has the opposite sign to r²SCAN+rVV10."}, {"quantity": "reverse barrier, for a part of the step", "definition": "The energy of the saddle less that of the path's end.", "eV": {"r²SCAN+rVV10": 0.47, "HSE06-D3(BJ)": 0.51, "rev-vdW-DF2": 0.49, "RPBE": 0.44, "ωB97M-V": 0.52}, "agreement": "The slab's 4 methods with dispersion span 0.05 eV, or 11% of r²SCAN+rVV10's value.", "zero_point_term_to_add_eV": {"r²SCAN+rVV10": -0.07}}, {"quantity": "largest rise", "definition": "Each method's own largest rise from one state to a later one, between the reactants and the products, among the states that it calculated. In r²SCAN+rVV10 it's from the path's start to the products apart.", "eV": {"r²SCAN+rVV10": 2.39, "HSE06-D3(BJ)": 2.5, "rev-vdW-DF2": 2.0, "RPBE": 1.5, "ωB97M-V": 2.46}, "agreement": "The slab's 4 methods with dispersion span 0.50 eV, or 21% of r²SCAN+rVV10's value.", "zero_point_term_to_add_eV": {"r²SCAN+rVV10": -0.08}}, {"quantity": "reaction energy"}, {"quantity": "reaction energy to the lowest product found"}, {"quantity": "reaction energy before anything leaves"}, {"quantity": "desorption energy of what leaves", "definition": "The energy of the products apart less that of the path's end. It includes the surface's relaxation afterwards, and no barrier to it was searched for.", "eV": {"r²SCAN+rVV10": 1.08, "HSE06-D3(BJ)": 1.15, "rev-vdW-DF2": 0.88, "RPBE": -0.17, "ωB97M-V": 1.14}, "agreement": "The slab's 4 methods with dispersion agree on the sign, and span 0.27 eV, or 25% of r²SCAN+rVV10's value. RPBE, without dispersion, has the opposite sign to r²SCAN+rVV10.", "zero_point_term_to_add_eV": {"r²SCAN+rVV10": -0.04}}], "rate_constants": {"about": "log₁₀ of rates in s⁻¹ over one saddle at one site, by harmonic transition-state theory. Each takes its method's energies, and r²SCAN+rVV10's quantum vibrations of the atoms that the zero-point terms cover, with those under 50 cm⁻¹ raised to that. The spread is that of the methods with dispersion. It isn't the whole error, since tunnelling, other paths, anharmonic motion and the other atoms' entropy are left out. None is given where a barrier is too low for the theory, or from a molecule that the method binds by under 3kT. They haven't been checked against measurements, and aren't rates of growth or etching.", "tables": [{"of": "From the path's start over the saddle. The molecule can desorb instead, so this doesn't rank gases by how readily they react. That saddle is only a later part's, and an earlier one may lie higher. The products lie above this saddle, so the whole step can be far slower.", "rates": [{"celsius": 700, "log10_per_second": {"r²SCAN+rVV10": 4.5, "HSE06-D3(BJ)": 4.1, "rev-vdW-DF2": 5.4, "RPBE": 6.0, "ωB97M-V": 4.2}, "spread_in_decades": 1.3}, {"celsius": 900, "log10_per_second": {"r²SCAN+rVV10": 6.0, "HSE06-D3(BJ)": 5.7, "rev-vdW-DF2": 6.7, "RPBE": 7.2, "ωB97M-V": 5.8}, "spread_in_decades": 1.0}, {"celsius": 1100, "log10_per_second": {"r²SCAN+rVV10": 7.1, "HSE06-D3(BJ)": 6.8, "rev-vdW-DF2": 7.7, "RPBE": 8.1, "ωB97M-V": 6.9}, "spread_in_decades": 0.9}]}, {"of": "Backwards from the path's end over the saddle. The molecule can desorb instead, so this doesn't rank gases by how readily they react. That saddle is only a later part's, and an earlier one may lie higher.", "rates": [{"celsius": 700, "log10_per_second": {"r²SCAN+rVV10": 10.7, "HSE06-D3(BJ)": 10.5, "rev-vdW-DF2": 10.6, "RPBE": null, "ωB97M-V": 10.5}, "spread_in_decades": 0.2}, {"celsius": 900, "log10_per_second": {"r²SCAN+rVV10": 11.1, "HSE06-D3(BJ)": 11.0, "rev-vdW-DF2": 11.0, "RPBE": null, "ωB97M-V": 10.9}, "spread_in_decades": 0.2}, {"celsius": 1100, "log10_per_second": {"r²SCAN+rVV10": 11.4, "HSE06-D3(BJ)": 11.3, "rev-vdW-DF2": 11.3, "RPBE": null, "ωB97M-V": 11.2}, "spread_in_decades": 0.2}]}]}, "states": {"about": "All of these are r²SCAN+rVV10's, unless a key names another method. An atom's number is its place in the cell, and a bonded neighbour is any atom within about 1.3 times the sum of the covalent radii, which at a saddle can be a mere contact. Energies count from the surface before the step, with any arriving gas far away. An imaginary wavenumber is from DFT's curvature along a direction that the optimiser's model gave, so its size is a lower limit. Stiff vibrations are the harmonic ones above 1300 cm⁻¹, of the atoms around the reacting bonds alone. A slab's gap and edges are those of the whole thin slab at its k-points, surface states and underside included, so they aren't the material's own. Those points omit Γ, so they can overstate even the slab's gap, and serve only to compare states. Where a molecule has no bound empty level, its LUMO is a state of its box. The dipole is the whole cell's, and is positive where its positive end is on top.", "in_order": [{"state": "the surface before the step", "is": "a minimum", "lengths_Å": {"N114–H116": 1.02}, "stiff_vibrations_per_cm": [1564, 3483, 3577], "bonded_neighbours_Å": {"N114": "H115 1.01, H116 1.02, Ga2 1.86", "H116": "N114 1.02"}, "bader_charges_e": {"N114": -1.29, "H116": 0.37}, "gap_eV": {"r²SCAN+rVV10": 1.99, "HSE06-D3(BJ)": 2.74}, "band_edges_from_the_vacuum_eV": {"r²SCAN+rVV10": {"highest_filled": -5.64, "lowest_empty": -3.65}, "HSE06-D3(BJ)": {"highest_filled": -6.04, "lowest_empty": -3.3}}, "dipole_e_Å": 0.36}, {"state": "the arriving gas", "is": "a molecule of MgC₁₀H₁₀", "lengths_Å": {"Mg117–C118": 2.32, "Mg117–C119": 2.32, "Mg117–C120": 2.32, "Mg117–C121": 2.32, "Mg117–C122": 2.32}, "bonded_neighbours_Å": {"Mg117": "10 C at 2.32 to 2.32", "C118": "H123 1.08, C122 1.42, C119 1.42, Mg117 2.32", "C119": "H124 1.08, C120 1.42, C118 1.42, Mg117 2.32", "C120": "H125 1.08, C119 1.42, C121 1.42, Mg117 2.32", "C121": "H126 1.08, C122 1.42, C120 1.42, Mg117 2.32", "C122": "H127 1.08, C118 1.42, C121 1.42, Mg117 2.32"}, "bader_charges_e": {"Mg117": 1.71, "C118": -0.2, "C119": -0.2, "C120": -0.2, "C121": -0.2, "C122": -0.2}, "homo_lumo_gap_eV": {"r²SCAN+rVV10": 5.24, "HSE06-D3(BJ)": 5.37}}, {"state": "the path's start", "is": "a minimum", "energy_eV": -2.74, "lengths_Å": {"Mg117–N114": 2.21, "C118–H116": 2.32, "Mg117–C118": 3.1, "N114–H116": 1.02, "Mg117–C119": 2.96, "Mg117–C120": 2.49, "Mg117–C121": 2.35, "Mg117–C122": 2.7}, "bonded_neighbours_Å": {"N114": "H116 1.02, H115 1.02, Ga2 1.96, Mg117 2.21", "H116": "N114 1.02", "Mg117": "N7 2.07, N114 2.21, C121 2.35, C130 2.36, C120 2.49, C131 2.62, C122 2.70", "C118": "H123 1.08, C119 1.38, C122 1.44", "C119": "H124 1.08, C118 1.38, C120 1.43", "C120": "H125 1.08, C121 1.39, C119 1.43, Mg117 2.49", "C121": "H126 1.08, C120 1.39, C122 1.45, Mg117 2.35", "C122": "H127 1.08, C118 1.44, C121 1.45, Ga3 2.34, Mg117 2.70"}, "bader_charges_e": {"N114": -1.38, "H116": 0.38, "Mg117": 1.7, "C118": -0.07, "C119": -0.08, "C120": -0.18, "C121": -0.22, "C122": -0.31, "sum over the atoms from the gas": 0.44}, "gap_eV": {"r²SCAN+rVV10": 2.07, "HSE06-D3(BJ)": 2.88}, "dipole_e_Å": 0.82, "other_bonds_since_the_reactants": "Ga3–C122, N7–Mg117 and In11–C132 formed, and Mg117–C128, Mg117–C129 and Mg117–C132 parted"}, {"state": "the saddle", "is": "a saddle", "energy_eV": -0.96, "lengths_Å": {"Mg117–N114": 2.04, "C118–H116": 1.17, "Mg117–C118": 3.2, "N114–H116": 1.88, "Mg117–C119": 2.97, "Mg117–C120": 2.58, "Mg117–C121": 2.64, "Mg117–C122": 3.07}, "angles_deg": {"C118–Mg117–N114": 64, "H116–N114–Mg117": 88, "C119–Mg117–N114": 77, "C120–Mg117–N114": 104, "C121–Mg117–N114": 108, "C122–Mg117–N114": 83, "Mg117–C118–H116": 56, "N114–H116–C118": 150}, "imaginary_wavenumber_per_cm": 156, "bonded_neighbours_Å": {"N114": "H115 1.02, Ga2 1.88, Mg117 2.04", "H116": "C118 1.17", "Mg117": "N114 2.04, N7 2.09, C130 2.37, C120 2.58, C121 2.64, C131 2.67", "C118": "H123 1.09, H116 1.17, C119 1.47, C122 1.47", "C119": "H124 1.08, C120 1.37, C118 1.47", "C120": "H125 1.08, C119 1.37, C121 1.46, Mg117 2.58", "C121": "H126 1.08, C122 1.37, C120 1.46, Mg117 2.64", "C122": "H127 1.08, C121 1.37, C118 1.47"}, "bader_charges_e": {"N114": -1.57, "H116": 0.21, "Mg117": 1.7, "C118": -0.09, "C119": -0.06, "C120": -0.17, "C121": -0.16, "C122": -0.09}, "gap_eV": {"r²SCAN+rVV10": 2.09, "HSE06-D3(BJ)": 2.89}, "dipole_e_Å": 0.89, "other_bonds_since_the_reactants": "N7–Mg117 and In11–C132 formed, and Mg117–C128, Mg117–C129 and Mg117–C132 parted"}, {"state": "the path's end", "is": "a minimum", "energy_eV": -1.43, "lengths_Å": {"Mg117–N114": 2.04, "C118–H116": 1.11, "Mg117–C118": 4.06, "N114–H116": 3.44, "Mg117–C119": 2.93, "Mg117–C120": 3.14, "Mg117–C121": 4.31, "Mg117–C122": 4.75}, "bonded_neighbours_Å": {"N114": "H115 1.02, Mg117 2.04, Ga2 2.05, Ga3 2.14", "H116": "C118 1.11", "Mg117": "N7 2.00, N114 2.04, C130 2.25, C129 2.50", "C118": "H123 1.10, H116 1.11, C122 1.49, C119 1.49", "C119": "H124 1.08, C120 1.35, C118 1.49", "C120": "H125 1.08, C119 1.35, C121 1.46", "C121": "H126 1.08, C122 1.36, C120 1.46", "C122": "H127 1.08, C121 1.36, C118 1.49"}, "bader_charges_e": {"N114": -1.57, "H116": 0.12, "Mg117": 1.69, "C118": -0.02, "C119": -0.12, "C120": -0.05, "C121": -0.1, "C122": -0.09}, "gap_eV": {"r²SCAN+rVV10": 2.18, "HSE06-D3(BJ)": 2.95}, "dipole_e_Å": 1.11, "other_bonds_since_the_reactants": "Ga3–N114, N7–Mg117 and In11–C132 formed, and Mg117–C128, Mg117–C131 and Mg117–C132 parted"}, {"state": "the surface after the step", "is": "a minimum", "lengths_Å": {"Mg117–N114": 2.03}, "stiff_vibrations_per_cm": [3484], "bonded_neighbours_Å": {"N114": "H115 1.02, Mg117 2.03, Ga2 2.06, Ga3 2.13", "Mg117": "N7 2.01, N114 2.03, C130 2.26, C129 2.37"}, "bader_charges_e": {"N114": -1.58, "Mg117": 1.69}, "gap_eV": {"r²SCAN+rVV10": 2.06, "HSE06-D3(BJ)": 2.83}, "band_edges_from_the_vacuum_eV": {"r²SCAN+rVV10": {"highest_filled": -4.79, "lowest_empty": -2.74}, "HSE06-D3(BJ)": {"highest_filled": -5.23, "lowest_empty": -2.4}}, "dipole_e_Å": 0.92, "other_bonds_since_the_reactants": "Ga3–N114, N7–Mg117 and In11–C132 formed, and Mg117–C128, Mg117–C131 and Mg117–C132 parted"}, {"state": "the leaving gas", "is": "a molecule of C₅H₆", "lengths_Å": {"C118–H116": 1.1}, "bonded_neighbours_Å": {"H116": "C118 1.10", "C118": "H116 1.10, H123 1.10, C119 1.50, C122 1.50", "C119": "H124 1.08, C120 1.35, C118 1.50", "C120": "H125 1.08, C119 1.35, C121 1.46", "C121": "H126 1.08, C122 1.35, C120 1.46", "C122": "H127 1.08, C121 1.35, C118 1.50"}, "bader_charges_e": {"H116": 0.03, "C118": 0.02, "C119": -0.05, "C120": -0.04, "C121": -0.04, "C122": -0.05}, "homo_lumo_gap_eV": {"r²SCAN+rVV10": 4.15, "HSE06-D3(BJ)": 5.0}}]}, "structures": {"about": "Positions in Å of the reacting groups and the atoms that hold them, with the vacuum along +z. The slab is periodic in its plane, so two bonded atoms may be printed a cell apart. The minima and saddles are r²SCAN+rVV10's.", "the path's start": "Ga2 4.97 2.71 14.32; Ga3 8.31 2.57 14.18; N7 8.29 4.49 14.44; In11 8.20 8.01 14.47; N114 5.66 2.88 16.14; H115 4.93 3.23 16.75; H116 5.93 1.99 16.55; Mg117 7.49 4.12 16.31; C118 8.03 1.19 17.14; C119 7.83 1.93 18.28; C120 8.69 3.08 18.23; C121 9.43 3.02 17.05; C122 8.98 1.86 16.30; H123 7.55 0.25 16.87; H124 7.14 1.71 19.08; H125 8.79 3.83 19.00; H126 10.22 3.70 16.74; H127 9.65 1.27 15.68; C128 6.40 7.97 16.67; C129 5.71 6.85 17.09; C130 6.65 5.91 17.60; C131 7.94 6.44 17.44; C132 7.81 7.72 16.82; H133 5.96 8.89 16.30; H134 4.63 6.74 17.11; H135 6.40 5.03 18.19; H136 8.87 6.02 17.80; H137 8.56 8.51 16.95", "the saddle": "Ga2 5.00 2.67 14.43; Ga3 8.24 2.65 13.92; N7 8.30 4.47 14.44; In11 8.20 8.02 14.48; N114 5.93 2.72 16.07; H115 5.34 2.57 16.88; H116 7.07 1.44 16.84; Mg117 7.44 4.07 16.30; C118 7.95 1.18 17.55; C119 7.85 2.22 18.59; C120 8.77 3.19 18.32; C121 9.57 2.78 17.17; C122 9.13 1.55 16.76; H123 7.81 0.13 17.83; H124 7.11 2.23 19.38; H125 8.92 4.09 18.90; H126 10.38 3.36 16.75; H127 9.51 0.94 15.96; C128 6.52 8.01 16.72; C129 5.82 6.89 17.15; C130 6.77 5.92 17.61; C131 8.06 6.43 17.40; C132 7.93 7.72 16.81; H133 6.09 8.94 16.38; H134 4.75 6.80 17.21; H135 6.50 5.04 18.19; H136 8.99 5.99 17.72; H137 8.70 8.48 16.93", "the path's end": "Ga2 5.13 2.65 14.36; Ga3 8.06 2.61 14.16; N7 8.34 4.55 14.35; In11 8.23 8.00 14.43; N114 6.62 2.65 15.75; H115 6.60 1.82 16.35; H116 9.37 0.61 16.09; Mg117 7.70 4.31 16.24; C118 10.01 1.04 16.89; C119 9.53 2.35 17.42; C120 10.49 3.29 17.25; C121 11.66 2.66 16.64; C122 11.39 1.34 16.43; H123 10.01 0.27 17.67; H124 8.57 2.48 17.92; H125 10.45 4.33 17.53; H126 12.59 3.18 16.46; H127 12.05 0.58 16.03; C128 6.59 7.28 16.92; C129 6.52 6.06 17.58; C130 7.85 5.71 18.00; C131 8.73 6.69 17.55; C132 7.97 7.69 16.87; H133 5.76 7.87 16.56; H134 5.61 5.53 17.84; H135 8.10 4.90 18.69; H136 9.79 6.74 17.73; H137 8.29 8.72 16.76"}, "notes_on_the_results": {"doubts": ["Off the path, the search met a minimum at -3.45 eV in r²SCAN+rVV10, in which bonds have already changed (Mg117–C118 parted). So there may be an easier way, and no value counts from it.", "At the path's start Mg117–C118 parted already. No saddle was located for that, and one may lie higher.", "In the saddle the molecule comes within 2.6 Å of its periodic image, so the values are those of a crowded layer.", "The path starts where Mg117–C128, Mg117–C129 and Mg117–C132 parted already. No path up to there was converged, so a higher saddle may come first.", "This path's product lies 0.6 eV above the lowest that was found in r²SCAN+rVV10, so the rise to it is this path's alone, and the step's may be far lower."]}, "run_times": ["relaxations with the learned potential PET-MAD and D3(BJ) (116 atoms): 114 s on 8 vCPUs (Intel Xeon).", "search for the step's paths with the learned potential PET-MAD and D3(BJ) (137 atoms): 4,671 s on 16 vCPUs (AMD EPYC).", "r²SCAN+rVV10 relaxation in our DFT code, with the learned potential PET-MAD choosing the steps, 6 runs (116 to 137 atoms): 132 to 231 s each on 16 vCPUs (AMD EPYC, Intel Xeon).", "r²SCAN+rVV10 single point in our DFT code, with a search for lower electronic states, 9 runs (116 to 137 atoms): 138 to 478 s each on 16 vCPUs (AMD EPYC, Intel Xeon, Intel Xeon 6975P-C).", "r²SCAN+rVV10 relaxation of a molecule in our DFT code, with the learned potential PET-MAD choosing the steps, 2 runs (11 to 21 atoms): 46 to 71 s each on 8 vCPUs (AMD EPYC, Intel Xeon).", "r²SCAN+rVV10 single point of a molecule in our DFT code, with a search for lower electronic states, 2 runs (11 to 21 atoms): 45 to 97 s each on 8 vCPUs (AMD EPYC, Intel Xeon).", "r²SCAN+rVV10 search for saddles and their ends in our DFT code, with the learned potential PET-MAD choosing the steps, 3 runs (137 atoms): 3,071 to 23,407 s each on 16 vCPUs (Intel Xeon, Intel Xeon Platinum 8259CL, Intel Xeon Platinum 8488C).", "search for the lowest product with the learned potential PET-MAD and D3(BJ) (137 atoms): 479 s on 16 vCPUs (AMD EPYC).", "rev-vdW-DF2 single point in our DFT code, with a search for lower electronic states, 3 runs (116 to 137 atoms): 201 to 359 s each on 16 vCPUs (Intel Xeon).", "RPBE single point in our DFT code, with a search for lower electronic states, 3 runs (116 to 137 atoms): 94 to 231 s each on 16 vCPUs (AMD EPYC, Intel Xeon).", "HSE06-D3(BJ) single point in our DFT code, with a search for lower electronic states (126 atoms): 32 s on one H100.", "ωB97M-V single point in our DFT code, with a search for lower electronic states, 2 runs (126 to 137 atoms): 75 to 77 s each on one H100.", "rev-vdW-DF2 single point of a molecule in our DFT code, with a search for lower electronic states, 2 runs (11 to 21 atoms): 21 to 50 s each on 8 vCPUs (AMD EPYC, Intel Xeon).", "RPBE single point of a molecule in our DFT code, with a search for lower electronic states, 2 runs (11 to 21 atoms): 12 to 30 s each on 8 vCPUs (AMD EPYC, Intel Xeon).", "HSE06-D3(BJ) single point of a molecule in our DFT code, with a search for lower electronic states (21 atoms): 11 s on one H200.", "ωB97M-V single point of a molecule in our DFT code, with a search for lower electronic states (21 atoms): 17 s on one H200.", "HSE06-D3(BJ) single point of a molecule in our DFT code, with a search for lower electronic states (11 atoms): 68 s on 8 vCPUs (Intel Xeon).", "ωB97M-V single point of a molecule in our DFT code, with a search for lower electronic states (11 atoms): 186 s on 8 vCPUs (Intel Xeon).", "HSE06-D3(BJ) single point in our DFT code, with a search for lower electronic states, 2 runs (116 to 137 atoms): 1,788 to 1,844 s each on 16 vCPUs (Intel Xeon).", "ωB97M-V single point in our DFT code, with a search for lower electronic states (116 atoms): 6,957 s on 16 vCPUs (Intel Xeon).", "rev-vdW-DF2 single points on 4 structures in our DFT code, with a search for lower electronic states (137 atoms): 903 s on 16 vCPUs (Intel Xeon).", "RPBE single points on 4 structures in our DFT code, with a search for lower electronic states (137 atoms): 638 s on 16 vCPUs (Intel Xeon).", "HSE06-D3(BJ) single points on 4 structures in our DFT code, with a search for lower electronic states (137 atoms): 3,616 s on 16 vCPUs (AMD EPYC).", "a run of our DFT code that needed more memory (126 atoms): 2,322 s on 16 vCPUs (Intel Xeon).", "ωB97M-V single points on 4 structures in our DFT code, with a search for lower electronic states (137 atoms): 11,575 s on 32 vCPUs (Intel Xeon).", "r²SCAN+rVV10 force constants by finite differences in our DFT code, 6 runs (116 to 137 atoms): 694 to 3,924 s each on 16 vCPUs (AMD EPYC, Intel Xeon).", "r²SCAN+rVV10 force constants by finite differences in our DFT code, 2 runs (11 to 21 atoms): 207 to 556 s each on 8 vCPUs (AMD EPYC, Intel Xeon)."]}